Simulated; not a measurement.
{"formula": "SrPtAsO6", "space_group": "P312", "property": "magnetic ground state among collinear orders", "method": {"name": "r²SCAN", "program": "dft", "known_error": "On oxides and halides that come out as metals without a U in our tests, it told rightly whether a magnet has a net moment or is an antiferromagnet in 25 of 44, and gave moments to 32 of 38 that have no magnetic order. Its competing phases and elements may have used one too. Put on one zero, their energies agreed within 0.13 meV per atom in nine of ten, but about one magnetic run in fifty ended in another state."}, "notes": ["The moments are spins alone, and a site's is that within a sphere whose radius is about 0.4 of its atom's shortest bond.", "The values with spin–orbit coupling rest on a further run, with no atom moved and the spins started along c. All the others leave it out.", "Without a U, r²SCAN can turn an insulating oxide or halide with moments into a metal.", "r²SCAN can give a metal moments that are too large, or that the real one lacks, and can choose the wrong order."], "caution": "Some of these results are doubtful; see the notes after them.", "values": {"magnetic_order": "ferromagnetic", "kind_of_order_is_decided_in_this_method": false, "net_moment_μB_per_formula_unit": 1.0, "magnetisation_T": 0.097, "site_moments_μB": {"Pt": 0.27, "O": 0.1}, "spin_polarisation_at_fermi_level_percent": -99, "whole_band_gap_of_the_insulating_spin_eV": 3.01, "with_spin_orbit": {"sizes_of_spin_moments_μB": {"Pt": 0.26}, "net_spin_moment_μB_per_formula_unit": 0.88}, "without_it_on_the_same_k_points": {"sizes_of_spin_moments_μB": {"Pt": 0.27}, "net_spin_moment_μB_per_formula_unit": 1.0}, "list_of_orders": [{"order": "parallel spins", "energy_meV_per_magnetic_atom": 0}, {"order": "spins opposed in none of the Pt–Pt pairs at 5.06 Å and all at 5.42 Å", "energy_meV_per_magnetic_atom": 0.5}, {"order": "spins opposed in 1/3 of the Pt–Pt pairs at 5.06 Å and all at 5.42 Å", "energy_meV_per_magnetic_atom": 20}, {"order": "spins opposed in 2/3 of the Pt–Pt pairs at 5.06 Å and none at 5.42 Å (0.2 μB on Pt)", "energy_meV_per_magnetic_atom": 35}]}, "structure": {"cell": {"a": 5.062, "c": 5.417}, "sites": [["Sr", "1a", 0, 0, 0], ["Pt", "1d", "1/3", "2/3", 0.5], ["As", "1f", "2/3", "1/3", 0.5], ["O", "6l", 0.3835, 0.0199, 0.3067]], "relaxed_in": "r²SCAN", "starting_structure": "a calculated one from the Alexandria database"}, "ground_state": {"method": "r²SCAN", "program": "dft", "energy_above_hull_meV_per_atom": 61}, "notes_on_the_results": {"notes": ["By their coarse meshes of k-points, the list's energies can be several meV off.", "The polarisation is averaged over about 0.1 eV, and is negative since it favours the minority spin.", "The magnetic order is undecided, since the lowest states are too close to rank with confidence. One of them has opposed spins and no net moment, and the values are for another.", "This is the lowest state found from eight collinear starts. The list's distances and energies, per Pt, are from rougher runs with fewer k-points, on the structure relaxed from parallel spins. With the full k-points, and relaxed only where that promised a gain, the best other state lies 0.6 meV per Pt higher. The list leaves out the state without moments, which lies at +58.", "The Pt ions lie on a symmetry axis and, by a rough count from the net moment, may have their d level partly filled. Uniform strains that split it led to no clearly lower state, but no run started from a Jahn–Teller distortion that alternates from ion to ion. So r²SCAN could have missed a gap that needs such a distortion, or an order of the orbitals or charges.", "It is a half-metal, with its gap in the majority spin."]}}